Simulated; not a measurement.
{"formula": "Li6Cr2O7", "space_group": "P-1", "property": "electric field gradients and quadrupole couplings", "method": {"name": "r²SCAN+U (U = 1 eV on Cr)", "program": "dft", "known_error": "In our tests on 74 crystals, none a known magnet or with a U, 83 quadrupole couplings lay typically 10% from the measured ones, but small ones can be far off, and in four salts with nearly degenerate d orbitals Fe's Mössbauer splittings were mostly 1.6 to 3 times too large."}, "notes": ["The gradients are for atoms at rest. Vzz is the tensor's principal value of largest size. A coupling is the size of eQVzz/h, for the isotope's tabulated quadrupole moment Q (Stone, IAEA, INDC(NDS)-0833, 2021). A site's number counts its element's sites in the structure's order.", "The gradients are those of the magnetic state, whose order, uneven filling of the orbitals or slight distortion can give a site a gradient or an asymmetry that the structure's symmetry forbids. Where it makes a site's atoms differ, the largest is given. An NQR line leaves out the hyperfine field of that order, which would split it.", "The remaining notes are on the crystal's structure and ground state.", "In our tests on oxides, the gap in r²SCAN with a U missed measured ones by 0.5 eV on average, and was about as often too wide as too narrow.", "r²SCAN+U can choose the wrong magnetic order, or give one to a crystal that really has none."], "caution": "Some of these results are doubtful; see the notes after them.", "values": {"sites": {"Li1": {"Vzz_1e21_V_per_m2": 0.175, "asymmetry": 0.29, "Vzz_axis": "at 14° to its shortest bond (to O)", "isotope": "7Li", "quadrupole_coupling_size_MHz": 0.169, "highest_NQR_line_MHz": 0.086}, "Li2": {"Vzz_1e21_V_per_m2": 0.195, "asymmetry": 0.67, "Vzz_axis": "at 89° to its shortest bond (to O)", "isotope": "7Li", "quadrupole_coupling_size_MHz": 0.189, "highest_NQR_line_MHz": 0.101}, "Li3": {"Vzz_1e21_V_per_m2": -0.096, "asymmetry": 0.93, "Vzz_axis": "towards a neighbouring O", "isotope": "7Li", "quadrupole_coupling_size_MHz": 0.093, "highest_NQR_line_MHz": 0.052}, "Cr": {"Vzz_1e21_V_per_m2": -6.32, "asymmetry": 0.32, "isotope": "53Cr", "quadrupole_coupling_size_MHz": 22.9, "highest_NQR_line_MHz": 11.6}, "O1": {"Vzz_1e21_V_per_m2": 7.79, "asymmetry": 0.11, "isotope": "17O", "quadrupole_coupling_size_MHz": 4.82, "highest_NQR_line_MHz": 1.44}, "O2": {"Vzz_1e21_V_per_m2": -6.6, "asymmetry": 0.14, "isotope": "17O", "quadrupole_coupling_size_MHz": 4.09, "highest_NQR_line_MHz": 1.22}, "O3": {"Vzz_1e21_V_per_m2": -2.87, "asymmetry": 0.76, "isotope": "17O", "quadrupole_coupling_size_MHz": 1.78, "highest_NQR_line_MHz": 0.49}, "O4": {"Vzz_1e21_V_per_m2": -4.94, "asymmetry": 0.28, "isotope": "17O", "quadrupole_coupling_size_MHz": 3.06, "highest_NQR_line_MHz": 0.905}}}, "structure": {"cell": {"a": 5.002, "b": 4.917, "c": 5.667, "alpha": 73.35, "beta": 89.04, "gamma": 79.32}, "sites": [["Li", "2i", 0.1321, 0.2685, 0.1591], ["Li", "2i", 0.1439, 0.295, 0.6948], ["Li", "2i", 0.4242, 0.7458, 0.5635], ["Cr", "2i", 0.3547, 0.7468, 0.0772], ["O", "1a", 0, 0, 0], ["O", "2i", 0.2393, 0.5312, 0.3558], ["O", "2i", 0.2802, 0.529, 0.873], ["O", "2i", 0.5049, 1.0069, 0.7713]], "relaxed_in": "r²SCAN+U (U = 1 eV on Cr)", "starting_structure": "a calculated one from the Open Quantum Materials Database"}, "ground_state": {"method": "r²SCAN+U", "program": "dft", "energy_above_hull_meV_per_atom": 25, "magnetic_order": "antiferromagnetic"}, "notes_on_the_results": {"notes": ["Where the asymmetry is near 1, Vzz's sign and axis say little.", "The remaining notes are on the crystal's structure and ground state.", "The electrons with a U may settle in several states, and this is the lowest that a search found in this cell."]}, "run_times": {"this_property": ["r²SCAN+U single point with electric field gradients (30 atoms, 168 k-points, spin-polarised): 63 s on 16 vCPUs (Intel Xeon)."]}}